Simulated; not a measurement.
{"formula": "FeP4O11", "space_group": "P-1", "property": "Bader charges", "method": {"name": "r²SCAN+U (U = 2.5 eV on Fe), with Bader's analysis of the density", "program": "our DFT code", "known_error": "In our tests on over 100 crystals, our DFT code's and VASP's mean charges of an element differed by 0.01 e in the median, and by about 0.3 e at most, in perchlorates, where our DFT code's match a calculation with all the electrons."}, "notes": ["Sites are numbered by element in the order of the structure's list, and are given only where an element's atoms differ by 0.05 e or more.", "A Bader charge is not an oxidation state: in a salt it's usually smaller, and in an alloy it also counts how the atoms share the space.", "Our own script averages the atoms' charges, and gives any maximum of the density on a bond between two like atoms of a non-metal or metalloid to those atoms.", "The remaining notes are on the crystal's structure and ground state.", "In our tests on oxides, the gap in r²SCAN with a U missed measured ones by 0.5 eV on average, and was about as often too wide as too narrow.", "r²SCAN+U can choose the wrong magnetic order, or give one to a crystal that really has none."], "caution": "The crystal's structure or ground state is in some doubt; see the notes after the results.", "structure": {"cell": {"a": 9.208, "b": 9.269, "c": 10.697, "alpha": 108.88, "beta": 107.73, "gamma": 91.01}, "sites": [["Fe", "2i", 0.2272, 0.2689, 0.0017], ["Fe", "2i", 0.2561, 0.7814, 0.5197], ["P", "2i", 0.09, 0.4466, 0.2527], ["P", "2i", 0.098, 0.2272, 0.4099], ["P", "2i", 0.0976, 0.904, 0.2595], ["P", "2i", 0.2369, 0.5759, 0.8855], ["P", "2i", 0.2641, 0.9126, 0.0569], ["P", "2i", 0.4148, 0.1122, 0.7866], ["P", "2i", 0.4313, 0.25, 0.5727], ["P", "2i", 0.4404, 0.5874, 0.7238], ["O", "2i", 0.0304, 0.7621, 0.5367], ["O", "2i", 0.0543, 0.1888, 0.8026], ["O", "2i", 0.0807, 0.3336, 0.1146], ["O", "2i", 0.0853, 0.0851, 0.2765], ["O", "2i", 0.0873, 0.5315, 0.7535], ["O", "2i", 0.1396, 0.3661, 0.3707], ["O", "2i", 0.1818, 0.8566, 0.1426], ["O", "2i", 0.1864, 0.5963, 0.3162], ["O", "2i", 0.1985, 0.0301, 0.0016], ["O", "2i", 0.2078, 0.9095, 0.3948], ["O", "2i", 0.2376, 0.512, 0.9936], ["O", "2i", 0.2497, 0.2282, 0.5309], ["O", "2i", 0.2642, 0.7587, 0.9358], ["O", "2i", 0.2933, 0.9855, 0.6917], ["O", "2i", 0.3149, 0.64, 0.6314], ["O", "2i", 0.3669, 0.5258, 0.8207], ["O", "2i", 0.3907, 0.2357, 0.9045], ["O", "2i", 0.412, 0.3155, 0.1913], ["O", "2i", 0.4358, 0.9638, 0.1511], ["O", "2i", 0.4789, 0.4272, 0.6311], ["O", "2i", 0.4846, 0.1964, 0.7014], ["O", "2i", 0.4941, 0.1761, 0.461]], "relaxed_in": "r²SCAN+U (U = 2.5 eV on Fe)", "starting_structure": "a measured one from the Crystallography Open Database"}, "values": {"mean_charges_e": {"Fe": 1.61, "P": 3.88, "O": -1.56}, "charges_of_unlike_sites_e": {"O1": -1.52, "O2": -1.52, "O3": -1.53, "O4": -1.59, "O5": -1.59, "O6": -1.61, "O7": -1.61, "O8": -1.52, "O9": -1.51, "O10": -1.53, "O11": -1.51, "O12": -1.6, "O13": -1.61, "O14": -1.52, "O15": -1.54, "O16": -1.59, "O17": -1.53, "O18": -1.53, "O19": -1.6, "O20": -1.61, "O21": -1.6, "O22": -1.51}, "mean_basin_volumes_Å3": {"Fe": 9.7, "P": 2.9, "O": 16.4}}, "ground_state": {"method": "r²SCAN+U", "program": "our DFT code", "energy_above_hull_meV_per_atom": 0, "magnetic_order": "ferrimagnetic", "kind_of_order_is_decided_in_this_method": false}, "notes_on_the_results": {"notes": ["The remaining notes are on the crystal's structure and ground state.", "The magnetic order is undecided, since the lowest states are too close to rank with confidence. Its opposed Fe moments are equal, as in an antiferromagnet, and it counts as ferrimagnetic only because no symmetry relates their sites."]}, "run_times": {"this_property": ["Our DFT code, r²SCAN+U single point with Bader charges (64 atoms, 48 k-points, spin-polarised): 4.3 min on 16 vCPUs (AMD EPYC)."]}}